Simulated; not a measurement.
{"formula": "CsBa2MoF8", "space_group": "P2/m", "property": "magnetic ground state among collinear orders", "method": {"name": "r²SCAN+U (U = 2.7 eV on Mo)", "program": "dft", "known_error": "On oxides and halides with a U in our tests, it told rightly whether a magnet has a net moment or is an antiferromagnet in 158 of 184, missed measured ordered moments by 0.3 μB on average, and gave an order to 10 of 11 that really have none. Its competing phases and elements may have used any of our builds. Put on one zero, their energies agreed within 0.13 meV per atom in nine of ten, but about one magnetic run in fifty ended in another state."}, "notes": ["The moments are spins alone, and a site's is that within a sphere whose radius is about 0.4 of its atom's shortest bond. That holds only a third to three quarters of a 4d or 5d ion's spin.", "The gap in r²SCAN+U may be too narrow, but a U on Mo or W can also open a gap in a crystal that is really a metal."], "caution": "Some of these results are doubtful; see the notes after them.", "structure": {"cell": {"a": 4.628, "b": 8.482, "c": 5.87, "beta": 98.91}, "sites": [["Cs", "1a", 0, 0, 0], ["Ba", "2l", 0.5, 0.258, 0.5], ["Mo", "1b", 0, 0.5, 0], ["F", "2m", 0.4299, 0, 0.7117], ["F", "2n", 0.4044, 0.5, 0.2095], ["F", "4o", 0.0568, 0.3197, 0.7657]], "relaxed_in": "r²SCAN+U (U = 2.7 eV on Mo)", "starting_structure": "a calculated one from the Alexandria database"}, "values": {"magnetic_order": "antiferromagnetic", "kind_of_order_is_decided_in_this_method": true, "net_moment_μB_per_formula_unit": 0.0, "site_moments_μB": {"Mo": [1.77, -1.77]}, "list_of_orders": [{"order": "the ground state's order (spins opposed in all of the Mo–Mo pairs at 4.63 Å, none at 5.87 Å and all at 8.48 Å)", "energy_meV_per_magnetic_atom": -1.9}, {"order": "spins opposed in all of the Mo–Mo pairs at 4.63 Å, none at 5.87 Å and none at 8.48 Å", "energy_meV_per_magnetic_atom": -1.9}, {"order": "spins opposed in all of the Mo–Mo pairs at 4.63 Å, all at 5.87 Å and all at 8.48 Å", "energy_meV_per_magnetic_atom": -1.9}, {"order": "spins opposed in all of the Mo–Mo pairs at 4.63 Å, all at 5.87 Å and none at 8.48 Å", "energy_meV_per_magnetic_atom": -1.9}, {"order": "parallel spins", "energy_meV_per_magnetic_atom": 0}]}, "ground_state": {"method": "r²SCAN+U", "program": "dft", "energy_above_hull_meV_per_atom": 66}, "notes_on_the_results": {"notes": ["By their coarse meshes of k-points, the list's energies can be several meV off.", "Spins are opposed in all of the Mo–Mo pairs at 4.63 Å and in none at 5.87 Å. The spins form alternating (110) layers, 4.0 Å apart.", "This is the lowest state found from nine collinear starts. The list's distances and energies, per Mo, are from rougher runs with fewer k-points, on the structure relaxed from parallel spins. With the full k-points, and relaxed only where that promised a gain, this state lies 1.9 meV per Mo below parallel spins. Relaxing this order promised next to no gain, so its structure is the one to which the parallel start relaxed. The list leaves out further states, from 0.0 up."]}}